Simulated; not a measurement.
{"material": "amorphous Sb₁₇Ge₅Se₅₈Te₂₀", "nominal_atomic_percent": {"Ge": 5.0, "Sb": 17.0, "Se": 58.0, "Te": 20.0}, "how_its_cells_were_made": "A learned potential (a NEP) cooled 6 melts of about 100 atoms (starting temperature 1200 K) at 0.7 K/ps, under 0.3 GPa, and another, PET-MAD, annealed them. VASP, in r²SCAN+rVV10 without spin, then relaxed each glass's atoms and volume at 0 K. The melts were cooled under a load, which was chosen to bring six trial glasses near their measured densities. So fast a quench leaves more disorder than a real glass has, and the composition may really crystallise or unmix.", "cell": "Number 3 of 6. One cell's values scatter about the glass's.", "atoms_in_the_cell": {"Ge": 5, "Sb": 16, "Se": 57, "Te": 20}, "structure": {"method": "A learned potential's quench, last relaxed in r²SCAN+rVV10 by our DFT code.", "cubic_cell_side_angstrom": 14.591, "positions_angstrom": {"Ge": [[12.55, 10.11, 11.16], [9.79, 7.54, 10.9], [4.69, 10.82, 13.27], [5.85, 4.78, 13.41], [2.57, 3.56, 3.68]], "Sb": [[1.86, 6.82, 7.81], [7.9, 9.95, 12.32], [8.42, 0.63, 0.78], [0.96, 1.48, 10.25], [10.45, 4.02, 11.77], [3.84, 7.54, 11.45], [3.75, 3.52, 7.06], [9.47, 7.69, 5.34], [8.77, 11.85, 5.96], [6.12, 14.59, 3.87], [7.86, 7.02, 1.58], [13.89, 8.14, 2.91], [14.52, 2.05, 6.37], [1.69, 13.13, 0.15], [1.53, 5.38, 1.05], [12.2, 8.71, 14.34]], "Se": [[2.23, 8.97, 9.3], [13.74, 8.42, 12.26], [11.5, 14.28, 6.7], [6.83, 12.22, 2.9], [12.89, 4.6, 12.48], [1.81, 5.93, 11.68], [11.16, 11.54, 12.56], [6.04, 1.27, 1.59], [2.0, 1.08, 0.73], [12.95, 6.56, 1.01], [7.83, 12.89, 14.14], [5.45, 7.13, 2.73], [13.68, 5.92, 5.46], [2.77, 9.5, 12.93], [0.65, 9.87, 5.44], [0.31, 6.44, 9.91], [11.31, 1.99, 10.38], [5.88, 11.36, 11.23], [3.32, 0.3, 10.41], [6.52, 4.82, 11.11], [8.79, 13.64, 10.23], [11.93, 4.35, 5.27], [9.97, 7.47, 13.26], [6.08, 0.0, 7.51], [12.2, 3.12, 7.26], [10.73, 9.43, 9.78], [4.08, 5.8, 8.54], [13.16, 13.19, 5.37], [2.83, 1.56, 4.84], [11.92, 11.58, 4.05], [1.83, 7.39, 2.76], [14.48, 14.26, 11.87], [8.5, 9.58, 7.12], [6.38, 9.53, 14.37], [6.62, 12.25, 7.43], [10.55, 12.46, 7.81], [7.45, 7.93, 10.72], [0.27, 0.11, 8.1], [8.68, 0.24, 4.32], [0.34, 3.92, 2.9], [1.24, 3.7, 7.87], [7.47, 4.54, 0.48], [14.21, 10.22, 1.36], [1.88, 12.93, 2.73], [13.88, 11.24, 9.57], [8.51, 9.31, 3.39], [5.17, 2.81, 10.67], [8.12, 1.76, 13.02], [3.48, 5.21, 5.13], [10.49, 5.62, 9.71], [3.77, 4.15, 1.71], [7.38, 6.79, 6.66], [9.45, 5.77, 3.2], [4.26, 12.93, 14.26], [4.29, 6.44, 13.91], [5.64, 8.66, 4.51], [10.53, 9.75, 2.21]], "Te": [[9.12, 2.83, 3.77], [3.53, 0.01, 7.83], [12.33, 13.12, 14.19], [7.33, 4.25, 6.84], [7.02, 14.15, 12.09], [4.76, 10.98, 3.82], [2.19, 10.4, 2.2], [6.49, 3.51, 4.34], [12.92, 9.91, 6.52], [1.8, 2.72, 13.38], [4.67, 2.33, 13.14], [10.84, 12.86, 1.99], [12.75, 7.29, 7.45], [13.25, 2.44, 13.74], [11.22, 2.75, 1.24], [9.11, 1.35, 9.29], [3.96, 10.26, 7.93], [2.0, 11.73, 6.67], [0.99, 12.05, 11.26], [12.32, 0.73, 2.68]]}}, "density": {"method": "The volume that VASP's r²SCAN+rVV10 gave after the learned potential's quench.", "known_error": "It was about 4% under the measured density in 32 chalcogenide glasses and films.", "g_per_cm3": 5.01}, "thermal_conductivity": {"method": "Calculated by the harmonic theory of Allen and Feldman, in r²SCAN+rVV10 without spin, by our plane-wave PAW DFT code. That relaxed the cell's atoms again at its volume, to 0.003 eV/Å, and found its force constants by perturbation theory, at 300 eV and Γ. They were interpolated to 4×4×4 wavevectors, with the long-ranged forces of the Born charges. A mode's diffusivity sums its couplings to the others by the heat flux, and we gave that sum's delta function a Gaussian's standard deviation of 0.32 meV, which is four spacings of the lower half of the modes. The modes have Bose–Einstein statistics, and the structure is frozen at every temperature. Anharmonicity, the long free paths of sound waves, any electrons' heat and a film's interfaces are left out.", "known_error": "It usually reads low, and it failed its check on changes. For about 35 chalcogenide glasses and films at room temperature, it gave a median of about 0.75 of the measured value, and 0.6 to 1.15 for eight in ten. Most bulk selenides read about 0.7, as did Ge₂Sb₂Te₅, the best-measured film, while one laboratory's films and two Te-rich glasses mostly read high. It followed the changes among bulk Ge–Ga–Se glasses, but among like tellurides it did worse than assuming none. Other temperatures are unchecked, and many such glasses soften or crystallise below 600 K.", "cautions": ["Some of these results are doubtful; see the notes after them."], "at_300_k_w_per_m_k": 0.149, "along_x_y_and_z_at_300_k_w_per_m_k": [0.143, 0.175, 0.129], "by_temperature_w_per_m_k": {"100 K": 0.139, "150 K": 0.145, "200 K": 0.147, "250 K": 0.148, "300 K": 0.149, "400 K": 0.15, "500 K": 0.15, "600 K": 0.15}, "notes_on_the_results": {"cautions": ["In this cell, some interpolated modes away from Γ are imaginary, and are left out."]}}, "run_times": ["r²SCAN+rVV10 relaxation, perturbation theory with a field and Allen–Feldman sums in our DFT code (98 atoms): 1,180 s on 16 vCPUs (AMD EPYC)."]}